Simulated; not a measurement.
{"formula": "Sr(NO3)2", "space_group": "Pa-3", "property": "point defect", "of": {"defect": "interstitial H"}, "method": {"name": "HSE06 supercell at one k-point, with the atoms held where r²SCAN left them after a search in PBEsol, and corrected for its size", "program": "VASP 6.6.1, with our DFT code for the band gap and the permittivities, and pydefect 0.10.1 for the correction", "known_error": "Hydrogen's levels were 0.09 eV from measured ones on average in eight semiconductors, though in wide gaps it came out deep where a shallow state is also seen."}, "notes": ["Only its likeliest places were calculated, so a lower one may have been missed. Only the nearest neighbours are listed, so longer bonds may be left out.", "The remaining notes are on the crystal's structure and ground state.", "The gap in r²SCAN is typically 20 to 30% too narrow, by our tests."], "caution": "Some of these results are doubtful; see the notes after them.", "structure": {"cell": {"a": 7.767}, "sites": [["Sr", "4a", 0, 0, 0], ["N", "8c", 0.3412, 0.3412, 0.3412], ["O", "24d", 0.0273, 0.7296, 0.7806]], "relaxed_in": "r²SCAN", "starting_structure": "a measured one from the Crystallography Open Database"}, "values": {"host_band_gap_eV": 5.88, "stable_charges": [1, -1], "transition_levels": [{"charges": "+1/-1", "above_valence_band_eV": 3.42, "below_conduction_band_eV": 2.46}]}, "ground_state": {"method": "r²SCAN", "program": "our DFT code", "energy_above_hull_meV_per_atom": 0, "magnetic_order": "none"}, "notes_on_the_results": {"notes": ["Charges from +1 to −3 were calculated, in a supercell of 72 atoms whose images lie 11.0 Å apart. There, at one mean-value k-point, away from Γ, VASP relaxed 13 defect structures with PBEsol, and then, with r²SCAN, the best at each charge that the defect held. A relaxation stops, often at its first step in the second functional, once it is predicted to gain under 4 meV more in the first or 8 meV in the second, and that gain is counted. One that runs out of steps may have up to 50 meV left. The size correction (after Kumagai and Oba) uses a static permittivity of 5.6.", "VASP then ran HSE06 on four of the defect's structures and on the perfect cell, with the atoms held. Those are the states that were stable in r²SCAN or might become so, and the hybrid hasn't tested any other charge. The valence-band top is the perfect cell's highest level, moved by r²SCAN's step from its k-point to the true top, and the gap of 5.9 eV is HSE06's by our DFT code.", "As the Fermi level rises through the gap, the defect's charge goes from +1 to −1. (+1/−1) lies 3.42 eV above the valence-band top and 2.46 eV below the conduction-band bottom. It takes more than one electron at once (negative U), and there the charge 0 lies 0.11 eV higher.", "Counting from the valence-band top, the study from r²SCAN's energies, in the same gap, has (+1/−1) at 3.30 eV.", "At a charge of +1, it has 2 O at 1.11 to 1.35 Å, and one O atom has moved 0.7 Å towards it. At a charge of −1, it has 1 O at 0.97 Å, and one O atom has moved 0.9 Å towards it.", "At a charge of −1, HSE06 leaves a force of 1.0 eV/Å, net of any in the perfect cell, on an atom, so that state might gain up to some tenths of an eV by relaxing.", "In r²SCAN the lowest state at a charge of −1 came from the proton's own structure, and lies 0.66 eV below the best from the other starting structures.", "HSE06 often makes so wide a gap too narrow, by a few tenths of an eV or, in the widest, by over 2 eV, so levels may lie further from one edge or both than is given, and one just inside the true gap may be missed."]}, "run_times": {"this_property": ["Our DFT code, r²SCAN single point (36 atoms, 3×3×3 k-mesh): 7 s on 4 vCPUs (Intel Xeon 6975P-C).", "Our DFT code, HSE06 single point (36 atoms, 3×3×3 k-mesh): 44 s on 16 vCPUs (AMD EPYC).", "Our DFT code, HSE06 single point with band energies (36 atoms, 3×3×3 k-mesh, bands at 1 k-point): 76 s on 16 vCPUs (AMD EPYC).", "Our DFT code, r²SCAN single point with band energies (36 atoms, 54 k-points, bands at 4 k-points): 16 s on 4 vCPUs (AMD EPYC).", "Our DFT code, r²SCAN DFPT Γ-point phonons, permittivity and Born charges with their ground state (36 atoms, 3×3×3 k-mesh, further k-points of its own for the field's response): 47 s on 16 vCPUs (AMD EPYC).", "pydefect, finite-size charge corrections, 17 runs: 2 to 3 s each on 4 vCPUs, summing to 37 s.", "Its runs, timed or not, include those on the perfect crystal, and the semilocal search for the defect's structures."]}}